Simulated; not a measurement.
{"formula": "La3Cu2Zn2As4", "space_group": "P-3m1", "property": "optical response and colour of a metal", "method": {"name": "r²SCAN", "program": "dft", "known_error": "In our tests on 21 metals, its reflectance near 633 nm missed the measured one by 4 percentage points in the median, but by 19 to 28 in copper, TiN and AuAl₂, and in an earlier test by 38 in VN."}, "notes": ["The spectrum is that of independent particles, without local fields or spin–orbit coupling. The free electrons' damping isn't calculated, but taken as 0.1 eV. The transitions between bands are smeared by 0.1 eV, and their lifetimes, which would smooth peaks and dips, are left out.", "A reflectance is a flat surface's at normal incidence, and the colour is that of its mirror reflection in daylight. They and ε are means over polarisations. The film is free-standing and has that mean ε, and the sunlight is AM1.5G. The sphere is far smaller than the wavelength, and a value for a range is a mean over photon energy. The dip is the lowest clear local minimum from 390 to 750 nm, and its place is only rough.", "r²SCAN misplaces the f levels of La, so the transitions from or to them are unreliable.", "The lowest plasmon is taken as the first energy at which ε₁ rises through zero with an ε₂ under 2, or under 5 if that zero is sharp. The strongest peak of energy loss can lie far higher. Over 8 eV ε₁ often grazes zero, so the plasmon can be many eV wide, and another zero could have counted. Its energy hasn't been tested against measurement."], "structure": {"cell": {"a": 4.169, "c": 15.781}, "sites": [["La", "1a", 0, 0, 0], ["La", "2c", 0, 0, 0.2705], ["Cu", "2d", "1/3", "2/3", 0.1358], ["Zn", "2d", "1/3", "2/3", 0.5614], ["As", "2d", "1/3", "2/3", 0.397], ["As", "2d", "1/3", "2/3", 0.8621]], "relaxed_in": "r²SCAN", "starting_structure": "a calculated one from the Alexandria database"}, "values": {"unscreened_plasma_energy_of_free_electrons_eV": 2.96, "least_unscreened_plasma_energy_over_polarisations_eV": 1.94, "polarisation_of_plasmon_and_onset": "across c", "lowest_plasmon_eV": 14.09, "interband_onset_eV": null, "reflectance_percent": {"450 nm": 39, "550 nm": 39, "633 nm": 40, "650 nm": 40}, "permittivity_at_633_nm": {"ε1": 8.5, "ε2": 12}, "dip_in_reflectance": {"wavelength_nm": 540, "reflectance_percent": 38}, "interband_ε2": {"0.5 eV": 5.1, "0.75 eV": 2.9, "1 eV": 4.8, "1.25 eV": 9.9, "1.5 eV": 15, "2 eV": 12, "3 eV": 12, "5 eV": 11}, "colour_CIELAB": {"L*": 69, "a*": 1, "b*": 0, "C*": 1}, "sunlight_absorbed_by_an_opaque_piece_percent": 59, "daylight_through_a_10_nm_film_percent": 34, "width_of_hyperbolic_range_eV": 0.07, "absorption_of_a_small_sphere_in_water_um2_per_um3": {"400 to 700 nm": 12, "700 to 1350 nm": 4.6}, "mean_interband_ε2_from_800_to_2500_nm": 7.2}, "ground_state": {"method": "r²SCAN", "program": "dft", "energy_above_hull_meV_per_atom": 132, "magnetic_order": "none"}, "notes_on_the_results": {"notes": ["The free electrons' plasma energy is 2.96 eV (3.4 across c and 1.9 along c). The plasmon is given for light polarised across c, where the crystal conducts best. That polarisation's ε₁ first rises through zero at 0.82 eV, but with an ε₂ of 5.1 that is too damped to count as a plasmon. The lowest zero that is sharp, or has little loss, is the plasmon at 14.09 eV.", "Up to 8 eV, the mean ε₂ of the transitions between bands has a local peak of 15 at 1.5 eV. For light polarised across c, the ε₂ of the transitions between bands is already over 1 at 0.3 eV, the lowest energy that is looked at, so no onset is given. A clear window, in which it stays under 1 just above the plasmon, is looked for only where the plasmon lies under 5 eV.", "Between 0.5 and 5 eV, a small sphere of it in water absorbs with its most prominent peak at 0.77 eV, where its cross-section for each volume is 11 μm² per μm³ and ε is −3.2 + 5.1i for the polarisation that absorbs most. By 5 eV that cross-section has risen further, to 47. The sphere's plasmon needs ε₁ near −3.5 and a small ε₂.", "From 0.67 eV to 0.74 eV the crystal is hyperbolic: ε₁ is negative for one polarisation and positive for another, and in both larger in size than ε₂. The loss matters least at 0.70 eV, where ε is −8.5 + 5.5i across c and 6.5 + 4.4i along c. Its lower end is set by the positive ε₁, and just beyond it ε is 4.5 + 4.7i along c. Its upper end is set by the negative ε₁, and just beyond it ε is −4.5 + 5.2i across c."]}, "run_times": {"this_property": ["r²SCAN single point with independent-particle optics (11 atoms, 324 k-points, 183 bands, k·p interpolation between the k-points): 60 s on 4 vCPUs (AMD EPYC)."]}}